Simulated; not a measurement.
{"material": "amorphous SiO₂/largely crystalline HfO₂ with an oxide layer of 75% Ta and 25% Sn", "family": "dipole layers between amorphous silica and largely crystalline hafnia", "design": {"dopant": "Ta", "codopant": "Sn", "share": 25}, "added_cations_1e14_per_cm2": {"Sn": 1.81, "Ta": 5.44}, "method": "Learned potentials made this structure. NEP89 quenched the two films, and PET-MAD relaxed them, and then, with every mass set to 25 u, melted the middle of the stack at 5000 K, held it at 3200 K for 4.5 ps, cooled it to 1400 K in 9 ps and then to 100 K, and relaxed it. r²SCAN at 500 eV (PAW, Γ point, dipole correction) then relaxed it for up to 12 steps, towards 0.12 eV/Å. Atoms tagged 0 stayed where the potentials put them, and those tagged 2 moved as one body. The undoped stacks' and crystalline oxides' values were calculated beforehand in the DFT code, with the same PAW files. A threshold shift is the vacuum step of a blank, which is the same stack with a layer of HfO₂, less this stack's.", "check_against_measurements": "This method missed its check: for six elements, differences between mean shifts were 0.32 V off, where 0.25 was allowed and predicting no change gives 0.44. That supports a large change's direction, and not its size. The other quantities are unchecked. No measured shift was compared for Sn.", "limits": "There is no silicon channel, gate metal or fixed charge, and the layer was put at the interface by hand. The potentials have no explicit long-range electrostatics. PET-MAD's energies favour large dipoles more than r²SCAN's do, so it probably exaggerates differences between layers. The slab's free faces can set its gap. The melt's height is fixed by an assumed volume for each oxide, which the added thickness mostly repeats.", "note": "This is one small glass. Its step scatters from glass to glass by 0.6 to 1.2 V, depending on the layer, so only the mean of many is a prediction. A state's shares are as the DFT code divides it among the atoms, and another division would give other shares.", "zero_of_the_shifts": "The blank only adds HfO₂ to HfO₂, which should shift nothing, yet its vacuum step lies 0.26 ± 0.05 V from that of the stack with no layer, for an unknown cause. So the zero of these shifts is unsure by about that much, and those from the blank were mostly more negative than the measured ones. This layer's mean shift is negative from the blank and positive from the stack with no layer, so the calculation doesn't show which way it moves a threshold.", "threshold_shift_of_all_cells_V": {"mean": -0.155, "standard_error": 0.073, "cells": 118, "mean_from_the_stack_with_no_layer": 0.145}, "r2SCAN": {"vacuum_step_hafnia_less_silica_eV": -0.945, "slab_gap_eV": 2.589, "highest_filled_state_shares": {"O": 0.97, "Si": 0.0, "Hf": 0.02, "Ta": 0.01, "Sn": 0.0}, "lowest_empty_state_shares": {"O": 0.56, "Si": 0.06, "Hf": 0.0, "Ta": 0.01, "Sn": 0.38}, "threshold_shift_V": -0.021, "largest_force_left_eV_per_angstrom": 0.109, "dopants": {"Sn": {"effective_coordination_number": 4.4, "oxygen_bond_angstrom": 2.018, "share_of_its_oxygens_on_Si": 0.88, "share_of_its_oxygens_on_Hf": 0.0}, "Ta": {"effective_coordination_number": 5.21, "oxygen_bond_angstrom": 1.957, "share_of_its_oxygens_on_Si": 0.41, "share_of_its_oxygens_on_Hf": 0.59}}, "Si_O_Si_bridges": 39, "oxygens_on_one_Si": 18, "O_O_bonds": 0}, "HSE06_on_that_structure": {"vacuum_step_hafnia_less_silica_eV": -1.055, "slab_gap_eV": 3.686}, "structure_from_the_learned_potentials": {"cell_angstrom": [10.5, 10.5, 30.0], "elements": "O Si Si Si O O O Si O O O O O O O Si O O Si Si O O Si O O Si O O Si O Si O Si O Si O O O Si O O O O O Si Si O O O Si O O O O Si O O Si O O O O O Si O Si O Si Si Si O O O O Hf O O O Hf Hf O Hf O Hf Hf O O Hf O O O O Hf O O O O Hf Hf O O O Hf O O Hf O O O O Hf O Hf Hf O O Hf Hf Hf O O O O O O O O O Hf O O Hf Hf Hf Hf O O O O Hf O O O O O O O O O O Ta O O O Ta O O Ta Sn O O Ta Sn Ta O O O O O O Ta", "tags": "000101011001010100111011011100010111100000010000100101010111101011000101121212111112222212121112122222221121222112121211212212111121221211222111111111111111111111111111111", "positions_angstrom": [[7.743, 0.365, 5.754], [9.655, 6.299, 8.373], [7.18, 1.645, 6.629], [6.02, 5.94, 12.694], [1.966, 5.513, 5.956], [2.979, 3.879, 9.986], [10.245, 7.582, 7.588], [2.126, 8.951, 10.486], [8.638, 7.857, 17.611], [6.762, 8.245, 5.559], [7.498, 1.3, 8.207], [9.644, 0.302, 10.448], [8.402, 5.485, 7.722], [3.645, 2.013, 12.287], [0.429, 5.288, 8.294], [9.735, 6.678, 14.294], [3.124, 0.401, 6.98], [3.268, 7.054, 7.718], [9.8, 7.588, 11.237], [0.147, 3.276, 12.162], [5.454, 7.414, 12.206], [9.973, 4.476, 6.002], [4.322, 6.8, 11.222], [3.027, 7.648, 10.942], [5.882, 6.712, 7.547], [0.891, 0.809, 15.012], [9.924, 6.896, 12.69], [7.072, 10.227, 10.326], [1.796, 0.036, 7.85], [5.55, 1.588, 6.43], [4.544, 6.226, 8.305], [0.652, 8.404, 10.828], [3.195, 3.532, 8.397], [9.351, 6.711, 9.917], [5.194, 10.493, 14.952], [4.152, 0.416, 16.155], [3.534, 7.64, 16.877], [1.057, 1.199, 8.745], [6.973, 10.341, 8.756], [4.412, 6.795, 5.42], [4.245, 4.676, 7.922], [9.366, 8.758, 5.568], [4.045, 2.17, 8.505], [4.5, 5.255, 12.036], [7.913, 9.271, 6.148], [8.308, 4.665, 6.325], [7.144, 5.593, 5.521], [2.264, 9.379, 8.896], [0.818, 2.191, 11.158], [2.872, 6.86, 6.14], [5.365, 10.351, 8.398], [4.942, 6.388, 9.823], [7.734, 9.245, 7.797], [2.691, 10.156, 11.422], [6.051, 6.814, 5.935], [9.251, 2.742, 9.616], [7.751, 3.126, 6.299], [8.379, 10.208, 11.287], [8.632, 8.652, 11.524], [10.055, 4.574, 11.413], [5.923, 5.743, 14.256], [1.903, 3.441, 7.385], [7.967, 0.442, 12.655], [0.908, 4.65, 6.862], [1.118, 3.452, 13.43], [3.126, 0.534, 12.726], [0.64, 10.018, 6.879], [0.274, 8.526, 6.388], [4.538, 0.976, 7.548], [10.422, 1.635, 9.898], [1.712, 7.989, 5.75], [1.604, 2.137, 15.769], [5.712, 7.94, 18.462], [2.228, 5.757, 22.759], [0.025, 2.072, 20.253], [10.201, 2.261, 22.552], [9.132, 2.699, 12.624], [2.229, 9.257, 22.762], [4.771, 1.951, 20.3], [7.605, 7.066, 19.128], [6.926, 3.209, 13.72], [5.538, 4.001, 18.081], [0.968, 7.798, 20.947], [3.695, 9.256, 24.159], [6.359, 0.513, 23.057], [7.474, 2.264, 22.76], [4.946, 5.762, 22.575], [6.359, 7.511, 23.058], [9.226, 5.454, 18.949], [4.99, 0.51, 24.532], [9.091, 2.538, 18.861], [7.805, 4.013, 24.576], [9.627, 9.225, 20.55], [4.65, 3.948, 20.594], [8.941, 0.685, 20.454], [7.472, 9.262, 22.762], [0.914, 10.236, 16.226], [3.694, 2.255, 24.159], [8.951, 2.261, 24.14], [10.244, 7.511, 24.507], [7.803, 0.514, 24.575], [10.2, 5.76, 22.552], [3.693, 5.756, 24.157], [4.946, 9.261, 22.576], [1.716, 5.888, 19.252], [2.193, 9.358, 20.015], [2.546, 7.505, 24.575], [6.227, 0.603, 20.968], [2.547, 4.006, 24.575], [4.99, 7.507, 24.532], [1.115, 0.506, 23.04], [0.591, 5.817, 14.669], [4.689, 5.986, 20.323], [1.114, 4.006, 23.037], [1.301, 1.754, 18.788], [2.546, 0.506, 24.58], [2.412, 6.087, 17.437], [8.951, 5.76, 24.14], [2.64, 1.276, 17.466], [0.598, 3.948, 20.892], [10.245, 4.008, 24.508], [7.26, 5.407, 11.859], [10.242, 0.511, 24.508], [4.99, 4.01, 24.533], [6.163, 7.425, 20.959], [4.947, 2.263, 22.576], [6.415, 5.41, 19.471], [8.982, 7.302, 20.593], [5.412, 9.261, 20.341], [2.988, 9.864, 18.17], [2.229, 2.255, 22.761], [9.113, 3.984, 17.563], [1.114, 7.507, 23.037], [8.95, 9.26, 24.14], [0.102, 5.891, 20.35], [7.473, 5.761, 22.76], [0.467, 4.363, 16.914], [4.126, 5.433, 18.378], [7.804, 7.511, 24.574], [6.359, 4.012, 23.058], [10.2, 9.261, 22.552], [3.7, 7.978, 20.244], [0.934, 0.276, 20.966], [7.335, 4.892, 17.179], [8.517, 5.704, 14.748], [0.274, 9.273, 18.889], [8.469, 3.056, 15.712], [6.577, 0.836, 14.89], [3.69, 0.199, 20.536], [1.834, 0.519, 13.722], [6.994, 4.437, 15.219], [6.347, 3.04, 10.636], [5.663, 10.433, 18.566], [2.876, 4.809, 15.825], [10.16, 8.71, 16.935], [6.463, 2.409, 19.068], [5.496, 3.68, 16.113], [7.583, 0.686, 18.991], [4.484, 3.337, 11.145], [4.39, 10.388, 13.545], [5.602, 9.043, 15.621], [4.667, 9.038, 17.278], [8.188, 3.789, 11.064], [8.101, 1.7, 14.116], [8.491, 0.153, 17.551], [9.857, 1.059, 14.606], [3.973, 2.438, 18.381], [7.624, 9.243, 19.753], [0.869, 7.378, 17.106], [9.752, 8.097, 15.114], [1.303, 4.168, 15.22]]}, "structure_after_r2SCAN": {"cell_angstrom": [10.5, 10.5, 30.0], "elements": "O Si Si Si O O O Si O O O O O O O Si O O Si Si O O Si O O Si O O Si O Si O Si O Si O O O Si O O O O O Si Si O O O Si O O O O Si O O Si O O O O O Si O Si O Si Si Si O O O O Hf O O O Hf Hf O Hf O Hf Hf O O Hf O O O O Hf O O O O Hf Hf O O O Hf O O Hf O O O O Hf O Hf Hf O O Hf Hf Hf O O O O O O O O O Hf O O Hf Hf Hf Hf O O O O Hf O O O O O O O O O O Ta O O O Ta O O Ta Sn O O Ta Sn Ta O O O O O O Ta", "tags": "000101011001010100111011011100010111100000010000100101010111101011000101121212111112222212121112122222221121222112121211212212111121221211222111111111111111111111111111111", "positions_angstrom": [[7.743, 0.365, 5.754], [9.655, 6.299, 8.373], [7.18, 1.645, 6.629], [6.12, 5.924, 12.669], [1.966, 5.513, 5.956], [3.026, 3.872, 9.999], [10.245, 7.582, 7.588], [2.202, 8.913, 10.475], [9.169, 7.509, 17.57], [6.762, 8.245, 5.559], [7.498, 1.3, 8.207], [9.666, 0.243, 10.334], [8.402, 5.485, 7.722], [3.837, 1.947, 12.226], [0.429, 5.288, 8.294], [9.927, 6.585, 14.243], [3.124, 0.401, 6.98], [3.268, 7.054, 7.718], [9.88, 7.575, 11.229], [0.323, 3.27, 12.087], [5.518, 7.387, 12.197], [9.973, 4.476, 6.002], [4.377, 6.768, 11.228], [3.053, 7.575, 10.947], [5.882, 6.712, 7.547], [1.176, 0.731, 14.919], [10.051, 6.841, 12.643], [7.098, 10.174, 10.318], [1.796, 0.036, 7.85], [5.55, 1.588, 6.43], [4.544, 6.226, 8.305], [0.717, 8.42, 10.834], [3.195, 3.532, 8.397], [9.388, 6.716, 9.912], [5.517, 10.354, 14.782], [4.492, 0.212, 16.002], [4.085, 7.459, 16.657], [1.057, 1.199, 8.745], [6.973, 10.341, 8.756], [4.412, 6.795, 5.42], [4.245, 4.676, 7.922], [9.366, 8.758, 5.568], [4.045, 2.17, 8.505], [4.597, 5.22, 12.011], [7.913, 9.271, 6.148], [8.308, 4.665, 6.325], [7.144, 5.593, 5.521], [2.264, 9.379, 8.896], [0.883, 2.109, 11.109], [2.872, 6.86, 6.14], [5.365, 10.351, 8.398], [4.975, 6.39, 9.81], [7.734, 9.245, 7.797], [2.901, 10.096, 11.334], [6.051, 6.814, 5.935], [9.272, 2.725, 9.624], [7.751, 3.126, 6.299], [8.443, 10.164, 11.229], [8.706, 8.625, 11.536], [10.22, 4.556, 11.327], [6.061, 5.678, 14.225], [1.903, 3.441, 7.385], [8.134, 0.465, 12.57], [0.908, 4.65, 6.862], [1.365, 3.396, 13.298], [3.377, 0.443, 12.64], [0.64, 10.018, 6.879], [0.274, 8.526, 6.388], [4.538, 0.976, 7.548], [10.433, 1.607, 9.879], [1.712, 7.989, 5.75], [1.965, 2.024, 15.635], [6.193, 7.736, 18.289], [2.719, 5.462, 22.616], [0.465, 1.783, 20.131], [10.692, 1.967, 22.409], [9.319, 2.741, 12.618], [2.72, 8.962, 22.619], [5.225, 1.636, 20.124], [8.017, 6.757, 19.02], [7.141, 3.177, 13.644], [5.821, 3.762, 18.012], [1.426, 7.512, 20.809], [4.185, 8.961, 24.016], [6.85, 0.218, 22.914], [7.965, 1.969, 22.617], [5.437, 5.467, 22.432], [6.85, 7.216, 22.915], [9.527, 5.078, 18.938], [5.48, 0.215, 24.389], [9.485, 2.167, 18.745], [8.295, 3.718, 24.433], [10.077, 8.921, 20.434], [5.022, 3.63, 20.385], [9.404, 0.379, 20.359], [7.962, 8.968, 22.62], [1.246, 10.162, 16.137], [4.185, 1.961, 24.016], [9.442, 1.966, 23.997], [10.734, 7.217, 24.364], [8.294, 0.219, 24.432], [10.69, 5.466, 22.409], [4.184, 5.461, 24.014], [5.437, 8.967, 22.433], [1.953, 5.687, 18.957], [2.651, 9.08, 19.878], [3.037, 7.211, 24.433], [6.719, 0.333, 20.812], [3.037, 3.711, 24.432], [5.48, 7.213, 24.39], [1.605, 0.212, 22.897], [0.754, 5.675, 14.575], [5.105, 5.712, 20.253], [1.605, 3.711, 22.894], [1.715, 1.483, 18.663], [3.037, 0.211, 24.437], [2.881, 6.023, 17.267], [9.442, 5.465, 23.997], [2.996, 1.018, 17.294], [1.063, 3.663, 20.738], [10.735, 3.713, 24.365], [7.368, 5.438, 11.81], [10.732, 0.216, 24.365], [5.48, 3.715, 24.391], [6.619, 7.152, 20.817], [5.438, 1.968, 22.434], [6.79, 5.122, 19.415], [9.414, 7.013, 20.478], [5.887, 8.985, 20.19], [3.444, 9.618, 18.03], [2.72, 1.96, 22.619], [9.298, 3.69, 17.515], [1.604, 7.212, 22.895], [9.441, 8.966, 23.997], [0.497, 5.594, 20.21], [7.964, 5.467, 22.618], [0.543, 4.054, 16.712], [4.482, 5.251, 18.31], [8.295, 7.216, 24.431], [6.85, 3.717, 22.915], [10.69, 8.966, 22.409], [4.156, 7.687, 20.083], [1.412, 0.003, 20.831], [7.594, 4.756, 17.115], [8.679, 5.645, 14.68], [0.727, 9.027, 18.78], [8.603, 2.902, 15.666], [6.839, 0.777, 14.8], [4.166, -0.107, 20.409], [2.101, 0.373, 13.638], [7.182, 4.382, 15.152], [6.457, 3.074, 10.619], [6.112, 10.231, 18.44], [3.086, 4.71, 15.73], [10.529, 8.564, 16.846], [6.915, 2.163, 18.888], [5.698, 3.593, 16.033], [8.072, 0.43, 18.878], [4.585, 3.316, 11.088], [4.687, 10.295, 13.388], [6.028, 8.924, 15.415], [5.159, 8.874, 17.118], [8.307, 3.804, 11.096], [8.348, 1.672, 14.063], [8.97, -0.21, 17.444], [10.147, 1.037, 14.512], [4.373, 2.135, 18.232], [8.074, 8.972, 19.631], [1.389, 7.344, 16.842], [10.006, 8.007, 15.045], [1.515, 4.042, 15.116]]}, "run_times": ["melt and quench of 2 cells with the learned potential PET-MAD, 64 runs (171 atoms): 2,475 to 5,397 s each on 4 vCPUs (AMD EPYC, Intel Xeon).", "r²SCAN relaxation, 128 runs (171 atoms): 139 to 2,448 s each on 16 vCPUs (AMD EPYC, Intel Xeon).", "HSE06 single point, 4 runs (171 atoms): 484 to 1,053 s each on 16 vCPUs (AMD EPYC, Intel Xeon)."]}